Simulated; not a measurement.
{"material": "ZrO2 with Y on 6.25% of the cation sites and compensating vacancies on 1.56% of the O sites, as a (111) film at +2% biaxial strain", "wanted": "its permittivity, stiffness and piezoelectric constants", "series": ["Fluorite oxides with 2 Y on cation sites and 1 anion vacancy, in a cell of 32 formula units, as a (111) film at +2% strain: the host changes", "ZrO2 with 2 X on cation sites and 1 anion vacancy, in a cell of 32 formula units, as a (111) film at +2% strain: the element X changes", "ZrO2 with 2 Y on cation sites and 1 anion vacancy, in a cell of 32 formula units, as a (111) film: the strain changes", "ZrO2 with 2n Y on cation sites and n anion vacancies, in a cell of 32 formula units, as a (111) film at +2% strain: the number n changes"], "method": "Plane-wave PAW DFT in our DFT code, at 0 K, in a neutral periodic cell of 32 formula units, Zr30Y2O63, with a smooth cutoff centred at 570 eV (510 in HSE06). Structures were searched with the learned potential PET-MAD, and relaxed on the forces of r²SCAN+rVV10. The cations are in one fixed quasi-random arrangement. Vacancies and guest anions are on the lowest sites that a search of each stress-free phase found. The search for the tetragonal phase leans against forms in which Hf and Zr lose their eighth bond, so such a form can lie lower. The film is a bulk cell with no surfaces, whose plane is held at this strain from the same composition's stress-free polar phase (positive is tensile). It can stretch and shear out of that plane. The other phases are clamped to that plane, each in the lowest of the orientations that fit it best. One that wasn't found may last in an orientation that fits less well. Values in r²SCAN, PBEsol and LDA are each relaxed again in that functional, on its own lattice. Gaps are between the last filled and the first empty level on four k-points that include Γ, after a search for lower electronic states, and HSE06's are on the r²SCAN+rVV10 structures. Optical permittivities and Born charges are by perturbation theory, on k-points that our DFT code refines. The ions' harmonic response, the stiffness and the Berry phases are by finite differences on the k-point (¼, ¼, ¼).", "definitions": "Permittivities are relative and at fixed strain, stiffnesses are at fixed field, and piezoelectric constants are the proper ones. All are those of one domain, with no part from moving walls, hopping defects or a change of phase. Axes 1, 2 and 3 are x, y and z, which lie along or near each cell's a, b and c. In the polar phase a is the long axis, and c points along the polarisation as counted from the fluorite structure. The tetragonal phase has a cell like the fluorite's, and its fourfold axis is that of its largest shift, which is usually a. d33f is along the normal of the film, with the plane across it clamped. A mean is a third of the trace. Stiffnesses are the slopes of the stress in the strained state, and C13 is that of σ3. The effective polar frequency is that at which one vibration with all the Born charges' strength would give the ions' part of the permittivity. The shifts are means along axis 3, for a field or a strain along it, and linearity is tested only there. Coordinations are Hoppe's effective ones.", "known_errors": ["Mean errors of r²SCAN+rVV10 against measurements at room temperature, with marks that were set beforehand: monoclinic and polar fluorites' static permittivity, 17% on 4 values (mark 25%); bulk yttria-stabilised zirconia's static permittivity, 21% on 4 values (mark 20%) and 44% on 1 change with doping, which misses; doped tetragonal and cubic films' static permittivity, 41% on 6 values (mark 25%), which misses; yttria-stabilised zirconia's optical permittivity, 9% on 1 value (mark 10%).", "For HfO2 and its alloys alone, the sizes were off by these amounts: static permittivity −31 to +145% (8 values).", "For ZrO2 and its alloys alone, the sizes were off by these amounts: static permittivity −11 to +27% (6 values); optical permittivity +9% (1 value).", "Laboratories differ by up to about half on these permittivities. Stiffnesses, piezoelectric constants, strained films and uncompensated vacancies weren't checked against measurements.", "Against denser k-meshes, in one or two doped cells, the semilocal permittivities, stiffnesses and e33 moved by 0.2% at most, and the shears' e by under 2%, but the one k-point splits tetragonal HfO2's two equal principal values by up to 6%.", "In 16 polar cells VASP, along our DFT code's patterns of shifts, differed on average by 2.9% in the ions' part of ε33, 3.7% in e33 and 0.6% in C33.", "In 3 doped hafnias, the standard deviation between two or three quasi-random arrangements was 0 to 2% in the monoclinic phase's mean static permittivity, 1 to 5% in the polar one's, 18 to 39% in the tetragonal one's and 7 to 43% in e33.", "In 5 doped zirconias, the standard deviation between two or three quasi-random arrangements was 0 to 1% in the monoclinic phase's mean static permittivity, 1 to 10% in the polar one's, 2 to 7% in the tetragonal one's and 3 to 32% in e33."], "doubts": ["Some of these results are doubtful; see the notes after them."], "phases": {"polar orthorhombic (Pca2₁)": {"mean_static_permittivity": {"r²SCAN+rVV10": 29.1, "r²SCAN": 30.4, "PBEsol": 30.8, "LDA": 28.4}, "static_permittivity_normal_to_the_film": {"r²SCAN+rVV10": 28.1, "r²SCAN": 29.3, "PBEsol": 29.7, "LDA": 27.8}, "static_permittivity_11_22_33": {"r²SCAN+rVV10": [22.3, 30.0, 35.0], "r²SCAN": [22.6, 31.7, 36.9], "PBEsol": [23.8, 32.2, 36.3], "LDA": [22.5, 29.5, 33.0]}, "mean_optical_permittivity": {"r²SCAN+rVV10": 4.96, "r²SCAN": 4.93, "PBEsol": 5.4, "LDA": 5.39}, "e33_C_per_m2": {"r²SCAN+rVV10": -1.44, "r²SCAN": -1.43, "PBEsol": -1.32, "LDA": -1.34}, "e31_C_per_m2": {"r²SCAN+rVV10": -2.14, "r²SCAN": -2.73, "PBEsol": -1.97, "LDA": -1.16}, "e32_C_per_m2": {"r²SCAN+rVV10": -2.08, "r²SCAN": -2.23, "PBEsol": -1.94, "LDA": -1.66}, "e15_C_per_m2": {"r²SCAN+rVV10": -0.3, "r²SCAN": -0.39, "PBEsol": -0.3, "LDA": -0.15}, "e24_C_per_m2": {"r²SCAN+rVV10": 0.77, "r²SCAN": 0.76, "PBEsol": 0.82, "LDA": 0.86}, "d33f_pm_per_V": {"r²SCAN+rVV10": 0.95, "r²SCAN": 1.05, "PBEsol": 1.57, "LDA": 1.78}, "C11_C22_C33_GPa": {"r²SCAN+rVV10": [287, 359, 361], "r²SCAN": [253, 353, 358], "PBEsol": [280, 348, 349], "LDA": [328, 372, 368]}, "C23_C13_C12_GPa": {"r²SCAN+rVV10": [111, 80, 104], "r²SCAN": [108, 67, 87], "PBEsol": [111, 82, 104], "LDA": [122, 104, 129]}, "C44_C55_C66_GPa": {"r²SCAN+rVV10": [74, 53, 89], "r²SCAN": [71, 43, 82], "PBEsol": [69, 49, 84], "LDA": [74, 61, 93]}, "gap_eV": {"r²SCAN+rVV10": 3.81, "r²SCAN": 3.87, "PBEsol": 3.42, "LDA": 3.39, "HSE06": 4.91}, "lattice_constants_A": {"r²SCAN+rVV10": [5.319, 5.119, 5.144], "r²SCAN": [5.336, 5.131, 5.156], "PBEsol": [5.303, 5.108, 5.131], "LDA": [5.254, 5.072, 5.093]}, "what_explains_them_in_r²SCAN+rVV10": {"angles_deg": [91.4, 91.5, 91.4], "volume_per_cation_site_A3": 34.99, "density_g_per_cm3": 5.818, "by_element": {"Y": {"coordination": 6.4, "bond_A": 2.278, "bader_charge_e": 2.25, "mean_born_charge_e": 3.98, "shift_against_O_pm_per_MV_per_cm": 1.62, "shift_against_O_pm_per_percent_of_strain": -1.71}, "Zr": {"coordination": 6.5, "bond_A": 2.151, "bader_charge_e": 2.69, "mean_born_charge_e": 5.34, "shift_against_O_pm_per_MV_per_cm": 1.3, "shift_against_O_pm_per_percent_of_strain": -1.05}, "O": {"coordination": 3.3, "bond_A": 2.157, "bader_charge_e": -1.35, "mean_born_charge_e": -2.67}}, "mean_stress_in_the_plane_GPa": 5.8, "anions'_mean_polar_shift_A": 0.239, "vacancies'_and_guest_anions'_sites": [{"what": "anion vacancy", "bonded_sites": ["Y", "Zr", "Zr"], "nearest_dopant_A": 2.1}], "effective_polar_frequency_per_cm": 271, "ions'_part_of_the_permittivity_33": {"linear": 30.0, "between fields of ±1 MV/cm": 30.1}, "with_the_ions_clamped": {"e33_C_per_m2": 0.57, "C33_GPa": 404}, "ions'_part_of_e33_C_per_m2": {"linear": -2.01, "between strains of ±0.5%": -2.01}}}, "tetragonal (P4₂/nmc)": {"orientation": "It has its fourfold axis at about 55° to the film's normal.", "mean_static_permittivity": {"r²SCAN+rVV10": 37.3, "r²SCAN": 79.2, "PBEsol": 57.5, "LDA": 43.5}, "static_permittivity_normal_to_the_film": {"r²SCAN+rVV10": 27.4, "r²SCAN": 41.3, "PBEsol": 29.0, "LDA": 27.0}, "static_permittivity's_principal_values": {"r²SCAN+rVV10": [20.3, 33.4, 58.1], "r²SCAN": [21.6, 56.8, 159.2], "PBEsol": [21.9, 38.1, 112.5], "LDA": [21.3, 34.4, 74.8]}, "mean_optical_permittivity": {"r²SCAN+rVV10": 4.96, "r²SCAN": 4.92, "PBEsol": 5.41, "LDA": 5.44}, "gap_eV": {"r²SCAN+rVV10": 4.49, "r²SCAN": 4.5, "PBEsol": 3.98, "LDA": 3.94, "HSE06": 5.6}, "lattice_constants_A": {"r²SCAN+rVV10": [5.244, 5.13, 5.139], "r²SCAN": [5.267, 5.143, 5.147], "PBEsol": [5.222, 5.119, 5.128], "LDA": [5.165, 5.08, 5.092]}, "share_of_Hf_and_Zr_with_eight_bonds_of_those_that_vacancies_allow": {"r²SCAN+rVV10": 0.57, "r²SCAN": 0.34, "PBEsol": 0.5, "LDA": 0.91}, "what_explains_them_in_r²SCAN+rVV10": {"angles_deg": [91.4, 92.4, 92.1], "volume_per_cation_site_A3": 34.5, "density_g_per_cm3": 5.901, "by_element": {"Y": {"coordination": 7.6, "bond_A": 2.328, "bader_charge_e": 2.26, "mean_born_charge_e": 3.98, "shift_against_O_pm_per_MV_per_cm": 1.75}, "Zr": {"coordination": 6.4, "bond_A": 2.148, "bader_charge_e": 2.69, "mean_born_charge_e": 5.35, "shift_against_O_pm_per_MV_per_cm": 1.83}, "O": {"coordination": 3.3, "bond_A": 2.157, "bader_charge_e": -1.35, "mean_born_charge_e": -2.67}}, "mean_stress_in_the_plane_GPa": 3.5, "anions'_mean_tetragonal_shift_along_a_b_c_A": [0.27, 0.01, 0.03], "vacancies'_and_guest_anions'_sites": [{"what": "anion vacancy", "bonded_sites": ["Zr", "Zr", "Zr", "Zr"], "nearest_dopant_A": 4.1}], "effective_polar_frequency_per_cm": 234, "ions'_part_of_the_permittivity_33": {"linear": 42.3, "between fields of ±1 MV/cm": 43.8}}}, "monoclinic (P2₁/c)": {"orientation": "It has its long axis (when stress-free) at about 55° to the film's normal, its twofold axis at about 55° to the film's normal and the normal within its obtuse angle.", "mean_static_permittivity": {"r²SCAN+rVV10": 20.8, "r²SCAN": 21.1, "PBEsol": 21.6, "LDA": 20.3}, "static_permittivity_normal_to_the_film": {"r²SCAN+rVV10": 21.3, "r²SCAN": 21.7, "PBEsol": 22.1, "LDA": 20.7}, "static_permittivity's_principal_values": {"r²SCAN+rVV10": [18.1, 21.8, 22.3], "r²SCAN": [18.0, 22.4, 22.9], "PBEsol": [18.4, 22.9, 23.5], "LDA": [17.7, 21.3, 22.0]}, "mean_optical_permittivity": {"r²SCAN+rVV10": 4.93, "r²SCAN": 4.9, "PBEsol": 5.36, "LDA": 5.36}, "gap_eV": {"r²SCAN+rVV10": 4.01, "r²SCAN": 4.12, "PBEsol": 3.6, "LDA": 3.52, "HSE06": 5.14}, "lattice_constants_A": {"r²SCAN+rVV10": [5.153, 5.346, 5.006], "r²SCAN": [5.173, 5.355, 5.018], "PBEsol": [5.141, 5.337, 4.989], "LDA": [5.092, 5.304, 4.951]}, "what_explains_them_in_r²SCAN+rVV10": {"angles_deg": [90.4, 95.1, 90.7], "volume_per_cation_site_A3": 34.33, "density_g_per_cm3": 5.928, "by_element": {"Y": {"coordination": 6.8, "bond_A": 2.267, "bader_charge_e": 2.24, "mean_born_charge_e": 3.95, "shift_against_O_pm_per_MV_per_cm": 0.47}, "Zr": {"coordination": 6.6, "bond_A": 2.136, "bader_charge_e": 2.67, "mean_born_charge_e": 5.28, "shift_against_O_pm_per_MV_per_cm": 0.62}, "O": {"coordination": 3.3, "bond_A": 2.139, "bader_charge_e": -1.34, "mean_born_charge_e": -2.64}}, "mean_stress_in_the_plane_GPa": -2.3, "vacancies'_and_guest_anions'_sites": [{"what": "anion vacancy", "bonded_sites": ["Zr", "Zr", "Zr"], "nearest_dopant_A": 3.5}], "effective_polar_frequency_per_cm": 337, "ions'_part_of_the_permittivity_33": {"linear": 16.9, "between fields of ±1 MV/cm": 16.9}}}}, "changes": {"from": "ZrO2 with Y on 6.25% of the cation sites and compensating vacancies on 1.56% of the O sites, as a (111) film at 0% biaxial strain", "the polar phase's static permittivity normal to the film": {"r²SCAN+rVV10": 3.0, "r²SCAN": 3.5, "PBEsol": 3.3, "LDA": 2.8, "methods_agree_on_the_sign": "yes"}, "the polar phase's e33, in C/m²": {"r²SCAN+rVV10": 0.0, "r²SCAN": -0.2, "PBEsol": 0.0, "LDA": 0.21, "methods_agree_on_the_sign": "no"}, "the polar phase's d33 with its plane clamped, in pm/V": {"r²SCAN+rVV10": 2.78, "r²SCAN": 2.94, "PBEsol": 3.14, "LDA": 2.96, "methods_agree_on_the_sign": "yes"}, "the tetragonal phase's static permittivity normal to the film, with its fourfold axis at about 55° to the film's normal": {"r²SCAN+rVV10": -12.2, "r²SCAN": -1.9, "PBEsol": -12.2, "LDA": -7.5, "methods_agree_on_the_sign": "yes"}}, "r²SCAN+rVV10_structure_of_the_polar_phase": {"cell_A": [[10.637, -0.119, -0.141], [-0.135, 10.236, -0.141], [-0.135, -0.119, 10.287]], "fractional_positions": {"Y": "0.9871 0.9935 0.9967; 0.7659 0.4885 0.7405", "Zr": "0.9856 0.9903 0.5026; 0.0163 0.7533 0.7469; 0.0173 0.7570 0.2475; 0.9843 0.4906 0.9999; 0.9862 0.4904 0.4975; 0.0141 0.2587 0.7506; 0.0141 0.2589 0.2479; 0.7643 0.9913 0.7456; 0.7680 0.9971 0.2557; 0.7399 0.7684 0.0172; 0.7378 0.7583 0.4999; 0.7657 0.4945 0.2508; 0.7367 0.2570 0.0018; 0.7365 0.2539 0.4975; 0.4851 0.9893 0.9971; 0.4842 0.9928 0.4968; 0.4921 0.7581 0.7364; 0.5115 0.7563 0.2473; 0.4870 0.4885 0.0049; 0.4900 0.4876 0.5057; 0.5140 0.2539 0.7487; 0.5144 0.2570 0.2473; 0.2597 0.9968 0.7518; 0.2655 0.9966 0.2486; 0.2366 0.7565 0.0014; 0.2345 0.7599 0.4992; 0.2691 0.4920 0.7541; 0.2679 0.4946 0.2546; 0.2338 0.2608 0.0057; 0.2349 0.2577 0.5018", "O": "0.8483 0.8524 0.8720; 0.8869 0.8568 0.6261; 0.8616 0.8604 0.3782; 0.8813 0.8562 0.1332; 0.9300 0.6003 0.8303; 0.8301 0.5976 0.5611; 0.9352 0.5932 0.3191; 0.8150 0.5938 0.0675; 0.8682 0.3489 0.8768; 0.8890 0.3562 0.6209; 0.8599 0.3602 0.3732; 0.8871 0.3651 0.1269; 0.9280 0.0922 0.8089; 0.8147 0.0870 0.5678; 0.9334 0.0969 0.3297; 0.8166 0.1021 0.0860; 0.6052 0.8558 0.8762; 0.6295 0.8861 0.6236; 0.6100 0.8896 0.3752; 0.6361 0.8993 0.1266; 0.5937 0.6381 0.6108; 0.6813 0.6577 0.3263; 0.5758 0.6559 0.0779; 0.6110 0.3902 0.8749; 0.6319 0.3773 0.6165; 0.6125 0.3938 0.3724; 0.6369 0.3912 0.1243; 0.6768 0.1460 0.8309; 0.5718 0.1491 0.5795; 0.6779 0.1566 0.3248; 0.5662 0.1578 0.0740; 0.3555 0.8609 0.8708; 0.3808 0.8669 0.6197; 0.3589 0.8609 0.3703; 0.3906 0.8610 0.1212; 0.4437 0.5963 0.8367; 0.3371 0.6098 0.5918; 0.4348 0.6003 0.3397; 0.3261 0.5989 0.0850; 0.3622 0.3597 0.8775; 0.3883 0.3627 0.6283; 0.3627 0.3627 0.3796; 0.3860 0.3608 0.1293; 0.4314 0.0911 0.8255; 0.3194 0.0996 0.5786; 0.4321 0.0974 0.3280; 0.3203 0.0940 0.0745; 0.1147 0.8834 0.8685; 0.1356 0.8938 0.6209; 0.1114 0.8919 0.3752; 0.1424 0.8873 0.1271; 0.1851 0.6512 0.8270; 0.0782 0.6544 0.5757; 0.1823 0.6554 0.3277; 0.0704 0.6584 0.0738; 0.1148 0.3933 0.8770; 0.1401 0.3949 0.6260; 0.1132 0.3917 0.3756; 0.1383 0.4014 0.1266; 0.1774 0.1555 0.8306; 0.0701 0.1585 0.5754; 0.1826 0.1576 0.3258; 0.0748 0.1693 0.0811"}}, "notes_on_the_results": {"doubts": ["In r²SCAN+rVV10, r²SCAN and PBEsol the tetragonal cell has distorted with the cell's own period, and only 34 to 57% of the Hf and Zr that could have eight bonds keep them. That can halve its permittivity. The other methods are in a less distorted form.", "The methods disagree widely on the tetragonal phase's mean static permittivity: from 37.3 to 79.2."]}, "run_times": ["one phase's search with PET-MAD, and its r²SCAN+rVV10 relaxations in our DFT code, 3 runs (95 atoms): 616 to 722 s each on 4 vCPUs (AMD EPYC).", "one phase's search with PET-MAD, and its r²SCAN+rVV10 relaxations in our DFT code, 3 runs (95 atoms): 904 to 1,061 s each on 8 vCPUs (AMD EPYC).", "one phase's r²SCAN+rVV10 relaxations in our DFT code as a clamped film, with starts and steps from PET-MAD, 3 runs (95 atoms): 171 to 401 s each on 8 vCPUs (AMD EPYC).", "r²SCAN+rVV10 relaxations and responses to fields and strains, for 3 phases, in our DFT code (95 atoms): 2,803 s on 16 vCPUs (AMD EPYC).", "the phases relaxed again in r²SCAN, in our DFT code, with steps from PET-MAD (95 atoms): 329 s on 8 vCPUs (AMD EPYC).", "r²SCAN relaxations and responses to fields and strains, for 3 phases, in our DFT code (95 atoms): 1,089 s on 16 vCPUs (AMD EPYC).", "the phases relaxed again in PBEsol, in our DFT code, with steps from PET-MAD (95 atoms): 157 s on 8 vCPUs (AMD EPYC).", "PBEsol relaxations and responses to fields and strains, for 3 phases, in our DFT code (95 atoms): 1,498 s on 16 vCPUs (AMD EPYC).", "the phases relaxed again in LDA, in our DFT code, with steps from PET-MAD (95 atoms): 234 s on 8 vCPUs (AMD EPYC).", "LDA relaxations and responses to fields and strains, for 3 phases, in our DFT code (95 atoms): 1,070 s on 16 vCPUs (AMD EPYC).", "HSE06 single points in our DFT code, with a search for lower electronic states (95 atoms): 22 s on one H200."]}